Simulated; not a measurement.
{"formula": "CaPt2AuO6", "space_group": "Cmmm", "property": "electric field gradients and quadrupole couplings", "method": {"name": "r²SCAN", "program": "dft", "known_error": "These runs use's own PAW data, which differ from the ground state's."}, "notes": ["The gradients are for atoms at rest. Vzz is the tensor's principal value of largest size. A coupling is the size of eQVzz/h, for the isotope's tabulated quadrupole moment Q (Stone, IAEA, INDC(NDS)-0833, 2021). A site's number counts its element's sites in the structure's order.", "Spin–orbit coupling is left out, which can move the gradients at and beside Pt and Au. In our tests it moved some heavy elements' by next to nothing, and Bi's in Bi₂Se₃ by over half."], "caution": "Some of these results are doubtful; see the notes after them.", "values": {"sites": {"Ca": {"Vzz_1e21_V_per_m2": -4.42, "asymmetry": 0.7, "isotope": "43Ca", "quadrupole_coupling_size_MHz": 4.36, "highest_NQR_line_MHz": 0.886}, "Pt": {"Vzz_1e21_V_per_m2": null}, "Au": {"Vzz_1e21_V_per_m2": 31.1, "asymmetry": 0.1, "Vzz_axis": "along c", "isotope": "197Au", "quadrupole_coupling_size_MHz": 411, "highest_NQR_line_MHz": 206}, "O1": {"Vzz_1e21_V_per_m2": -14.5, "asymmetry": 0.81, "isotope": "17O", "quadrupole_coupling_size_MHz": 8.96, "highest_NQR_line_MHz": 2.44}, "O2": {"Vzz_1e21_V_per_m2": -15.5, "asymmetry": 0.06, "isotope": "17O", "quadrupole_coupling_size_MHz": 9.58, "highest_NQR_line_MHz": 2.87}}}, "structure": {"cell": {"a": 7.213, "b": 10.245, "c": 3.334}, "sites": [["Ca", "2a", 0, 0, 0], ["Pt", "4f", 0.25, 0.25, 0.5], ["Au", "2b", 0.5, 0, 0], ["O", "4j", 0, 0.1605, 0.5], ["O", "8p", 0.2056, 0.3661, 0]], "relaxed_in": "r²SCAN", "starting_structure": "a calculated one, made by putting other elements into a structure from the Materials Project or the Crystallography Open Database and relaxing it with the learned potential PET-OMat"}, "ground_state": {"method": "r²SCAN", "program": "dft", "energy_above_hull_meV_per_atom": 58, "magnetic_order": "none"}, "notes_on_the_results": {"notes": ["In 10²¹ V/m², Vzz comes out as +13.4 (asymmetry 0.97) at Pt. That isn't given as a value, since it's what is left of large parts that cancel, on which our codes have disagreed.", "By Löwdin's projections in the DFT code, Au's d orbitals hold 9.09 electrons, and dxy + dx²−y² − (dxz + dyz)/2 − dz² is −0.54, with z along the axis of Vzz. These counts move charge from anions to cations, so they compare only between sites with like neighbours, and to about 0.03 electron. A positive imbalance makes Vzz more positive, but uneven p orbitals, which aren't counted, often outweigh it.", "The gradient at Au is less sure than the known error says. Those of linear gold(I) were 11 to 38% too small, and those of square-planar gold(III) up to 1.9 mm/s off, most of all where the measured one is near zero.", "At Ca, O1 and O2, a coarser mesh of k-points may change the gradient by up to a quarter, or by 0.04 × 10²¹ V/m² where it is small.", "Where the asymmetry is near 1, Vzz's sign and axis say little."]}, "run_times": {"this_property": ["r²SCAN single point with electric field gradients (10 atoms, 3,072 k-points): 1.9 min on 4 vCPUs (Intel Xeon).", "r²SCAN single point with electric field gradients on a coarser k-mesh as a check (10 atoms, 1,600 k-points): 43 s on 4 vCPUs (Intel Xeon).", "r²SCAN single point (10 atoms, 768 k-points): 29 s on 4 vCPUs (AMD EPYC).", "Together these used 13 vCPU-minutes."]}}